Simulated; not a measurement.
{"material": "amorphous Ti₀.₇Hf₀.₃O₂ on Ge", "family": "amorphous insulators on silicon, germanium and other cubic channels", "design": {"channel": "Ge", "host": "Ti", "guest": "Hf", "share": 0.3, "nitrogen": 0}, "what": "one periodic stack of amorphous Ti₀.₇Hf₀.₃O₂ and Ge(001), with two interfaces", "formula": "Hf13Ti30Ge88O102", "method": "A stack is periodic, with two abrupt interfaces on Ge(001), and has no native oxide, interlayer, hydrogen or fixed charge. The insulator has just enough extra anions to take the electrons of the faces' cut bonds. The insulator was melted and quenched between the faces by the learned potential PET-MAD, with every mass set to 25 u, under restraints that keep the channel whole, its back bonds free of anions, the anions apart and the film unpolarised. Then r²SCAN relaxed it for up to about eight steps at one k-point, with the channel's inner planes held, and lined up the two sides by the potentials at their atoms. The insulator's edges are medians over 6 cells of the glass alone, which PET-MAD quenched and r²SCAN relaxed. They are from PBE0 with 1/ε∞ of exact exchange, in one snapshot of PET-MAD's zero-point and 300 K vibrations. The channel's edges are HSE06's at r²SCAN's lattice, with the valence edge raised as spin–orbit coupling raises r²SCAN's. The code is our DFT code, but for the channel's lattice and spin–orbit shift and the glass's ε∞, which are VASP's.", "check_against_measurements": {"summary": "This method failed its check, against internal photoemission from one group on 12 channels and photoemission from seven groups on silicon. Between channels, a change in the insulator's conduction edge over the channel's valence edge was 0.68 eV off (root mean square), where 0.5 was allowed and predicting no change gives 0.70. A change of insulator was 0.69 eV off for electrons, against 0.64, and 0.87 for holes, against 0.92. Without silica, both were about twice as far off as predicting no change. Against internal photoemission, the conduction edges of insulators other than silica lay 0.5 eV too low on silicon, on average, and 0.5 eV too high on germanium. Barriers for holes were 0.7 eV too high on average, and Al₂O₃'s and HfO₂'s on silicon 0.9 to 2.3 eV too high. Nine of the alloy channels weren't compared, SiGe among them. The channel's gap, which the barrier for electrons subtracts, is unchecked, as are the density, the permittivity and the bonds.", "properties": {}}, "caveats": ["The potential feels no long-range field, and it sets where the ions near the interface end up, and so the interface's dipole. Melting eight pairs again in r²SCAN moved their mean barriers by up to 0.7 eV, and the standard errors leave that out.", "A stack has a gap if r²SCAN gives it over 0.3 eV at its one k-point. The others are averaged in, and the mean is unsound if they are the majority.", "By our own rule, a cell is partly crystallised if its cations' strongest Bragg peak is over half a perfect crystal's. Glassy ones have 0.15 to 0.4 of it, and some lie between.", "The hybrid's gaps of these glasses can miss those of real films by about 2 eV either way. Silica's is 9.9 eV against a measured 8.9 (Afanas'ev and Stesmans, 2000)."], "this_stack": {"electron_barrier_ev": 1.637, "hole_barrier_ev": 2.661, "r2scan_gap_at_one_k_point_ev": 0.599}, "mean_of_all_stacks": {"electron_barrier_ev": 1.315, "hole_barrier_ev": 2.983, "percent_with_a_gap": 90.0}, "partly_crystallised": false, "strongest_bragg_peak_of_the_cations": 0.185, "mean_atom_of_the_channel_faces": {"bonds_to_insulator_anions": 1.938, "bonds_to_insulator_cations": 0.0, "bonds_along_the_face": 0.0, "share_with_under_four_bonds": 0.062}, "largest_force_left_ev_angstrom": 0.038, "quench_ps": 14.4, "structure_from_learned_potential": {"lattice_angstrom": [[11.361, 0.0, 0.0], [0.0, 11.361, 0.0], [0.0, 0.0, 31.485]], "sites_fractional": [["Ge", 0.997, 0.9931, 0.4443], ["Ge", 0.2705, 0.2826, 0.4576], ["Ge", 0.0145, 0.5553, 0.4581], ["Ge", 0.2615, 0.7295, 0.4654], ["Ge", 0.5178, 0.0009, 0.4397], ["Ge", 0.7232, 0.2177, 0.4524], ["Ge", 0.4873, 0.4901, 0.4457], ["Ge", 0.7787, 0.7924, 0.4656], ["Ge", 0.1161, 0.3865, 0.4145], ["Ge", 0.371, 0.1329, 0.4081], ["Ge", 0.1423, 0.866, 0.4104], ["Ge", 0.3765, 0.6341, 0.4059], ["Ge", 0.6302, 0.3717, 0.4062], ["Ge", 0.8731, 0.1264, 0.4042], ["Ge", 0.6477, 0.8685, 0.4029], ["Ge", 0.8718, 0.6504, 0.4087], ["Ge", 0.0027, 0.2577, 0.3639], ["Ge", 0.2509, 0.0017, 0.3632], ["Ge", 0.0079, 0.7539, 0.3619], ["Ge", 0.2463, 0.5018, 0.3639], ["Ge", 0.4999, 0.2515, 0.3613], ["Ge", 0.7537, 0.0034, 0.3583], ["Ge", 0.5049, 0.7543, 0.3613], ["Ge", 0.7567, 0.5057, 0.364], ["Ge", 0.125, 0.125, 0.3157], ["Ge", 0.375, 0.375, 0.3157], ["Ge", 0.125, 0.625, 0.3157], ["Ge", 0.375, 0.875, 0.3157], ["Ge", 0.625, 0.125, 0.3157], ["Ge", 0.875, 0.375, 0.3157], ["Ge", 0.625, 0.625, 0.3157], ["Ge", 0.875, 0.875, 0.3157], ["Ge", 0.0, 0.0, 0.2706], ["Ge", 0.25, 0.25, 0.2706], ["Ge", 0.0, 0.5, 0.2706], ["Ge", 0.25, 0.75, 0.2706], ["Ge", 0.5, 0.0, 0.2706], ["Ge", 0.75, 0.25, 0.2706], ["Ge", 0.5, 0.5, 0.2706], ["Ge", 0.75, 0.75, 0.2706], ["Ge", 0.125, 0.375, 0.2255], ["Ge", 0.375, 0.125, 0.2255], ["Ge", 0.125, 0.875, 0.2255], ["Ge", 0.375, 0.625, 0.2255], ["Ge", 0.625, 0.375, 0.2255], ["Ge", 0.875, 0.125, 0.2255], ["Ge", 0.625, 0.875, 0.2255], ["Ge", 0.875, 0.625, 0.2255], ["Ge", 0.0, 0.25, 0.1804], ["Ge", 0.25, 0.0, 0.1804], ["Ge", 0.0, 0.75, 0.1804], ["Ge", 0.25, 0.5, 0.1804], ["Ge", 0.5, 0.25, 0.1804], ["Ge", 0.75, 0.0, 0.1804], ["Ge", 0.5, 0.75, 0.1804], ["Ge", 0.75, 0.5, 0.1804], ["Ge", 0.125, 0.125, 0.1353], ["Ge", 0.375, 0.375, 0.1353], ["Ge", 0.125, 0.625, 0.1353], ["Ge", 0.375, 0.875, 0.1353], ["Ge", 0.625, 0.125, 0.1353], ["Ge", 0.875, 0.375, 0.1353], ["Ge", 0.625, 0.625, 0.1353], ["Ge", 0.875, 0.875, 0.1353], ["Ge", 0.0033, 0.9935, 0.0911], ["Ge", 0.2506, 0.2473, 0.0869], ["Ge", 0.003, 0.4958, 0.087], ["Ge", 0.255, 0.7465, 0.0907], ["Ge", 0.4968, 0.9983, 0.0889], ["Ge", 0.7504, 0.2512, 0.0904], ["Ge", 0.5017, 0.4943, 0.0907], ["Ge", 0.7558, 0.7496, 0.0892], ["Ge", 0.122, 0.3634, 0.0392], ["Ge", 0.3713, 0.1166, 0.0403], ["Ge", 0.1282, 0.8664, 0.0468], ["Ge", 0.374, 0.614, 0.0472], ["Ge", 0.6228, 0.3711, 0.0443], ["Ge", 0.8765, 0.1205, 0.0497], ["Ge", 0.6221, 0.8688, 0.046], ["Ge", 0.8852, 0.6311, 0.0423], ["Ge", 0.012, 0.2047, 0.9978], ["Ge", 0.232, 0.9922, 0.9969], ["Ge", 0.036, 0.7326, 0.995], ["Ge", 0.2401, 0.5086, 0.9988], ["Ge", 0.5125, 0.2316, 0.9968], ["Ge", 0.7271, 0.0233, 0.0078], ["Ge", 0.5252, 0.7109, 0.0052], ["Ge", 0.7419, 0.5123, 0.0043], ["O", 0.6545, 0.0014, 0.738], ["Hf", 0.3113, 0.6955, 0.5823], ["Ti", 0.8937, 0.902, 0.8367], ["Ti", 0.5242, 0.6526, 0.6503], ["O", 0.8391, 0.7429, 0.8309], ["O", 0.8726, 0.875, 0.7062], ["O", 0.7561, 0.6262, 0.904], ["Ti", 0.5669, 0.7986, 0.7319], ["Ti", 0.5031, 0.1325, 0.8986], ["O", 0.7535, 0.8908, 0.88], ["O", 0.3014, 0.8279, 0.7814], ["O", 0.4165, 0.2374, 0.7001], ["O", 0.7575, 0.4662, 0.7877], ["O", 0.5078, 0.6699, 0.5901], ["Ti", 0.6748, 0.3639, 0.8211], ["Ti", 0.0703, 0.2446, 0.6], ["Hf", 0.2336, 0.9454, 0.6178], ["O", 0.6622, 0.1309, 0.8923], ["O", 0.6343, 0.1363, 0.9874], ["Hf", 0.2982, 0.2251, 0.643], ["O", 0.1816, 0.2178, 0.7331], ["O", 0.2026, 0.5764, 0.6105], ["Ti", 0.4156, 0.7841, 0.8244], ["O", 0.4783, 0.2821, 0.5289], ["O", 0.6537, 0.2139, 0.5889], ["O", 0.0631, 0.863, 0.8447], ["O", 0.894, 0.9031, 0.4724], ["O", 0.1343, 0.6148, 0.9827], ["Ti", 0.0379, 0.8487, 0.6869], ["Ti", 0.8206, 0.6974, 0.6984], ["O", 0.0264, 0.8139, 0.948], ["Ti", 0.8699, 0.4364, 0.6431], ["O", 0.6221, 0.4422, 0.5746], ["Hf", 0.8403, 0.0142, 0.7433], ["O", 0.754, 0.3829, 0.8715], ["Ti", 0.8665, 0.6242, 0.5528], ["Ti", 0.7813, 0.028, 0.907], ["O", 0.9224, 0.0398, 0.8795], ["O", 0.4647, 0.7567, 0.9574], ["O", 0.8149, 0.4473, 0.9611], ["O", 0.6257, 0.1077, 0.6647], ["O", 0.2964, 0.2883, 0.7971], ["O", 0.2028, 0.5983, 0.7057], ["O", 0.3709, 0.7004, 0.6527], ["Hf", 0.7739, 0.1567, 0.635], ["O", 0.9072, 0.7698, 0.5705], ["O", 0.427, 0.303, 0.6087], ["Ti", 0.1316, 0.5544, 0.8658], ["O", 0.3679, 0.4044, 0.4647], ["O", 0.2147, 0.8638, 0.6754], ["O", 0.3794, 0.8773, 0.5864], ["O", 0.2435, 0.264, 0.5128], ["O", 0.3792, 0.2243, 0.8711], ["Ti", 0.3796, 0.4672, 0.815], ["O", 0.1726, 0.6728, 0.8961], ["Hf", 0.0756, 0.5866, 0.7534], ["O", 0.4739, 0.0469, 0.8459], ["O", 0.0825, 0.9949, 0.7244], ["Ti", 0.3516, 0.139, 0.815], ["O", 0.3788, 0.5059, 0.5533], ["O", 0.057, 0.2538, 0.8509], ["Hf", 0.136, 0.9086, 0.7862], ["O", 0.7359, 0.2495, 0.5061], ["O", 0.879, 0.5141, 0.5947], ["O", 0.9458, 0.2165, 0.9478], ["Hf", 0.6038, 0.041, 0.7996], ["O", 0.0397, 0.9394, 0.6363], ["O", 0.6458, 0.639, 0.8262], ["O", 0.2859, 0.0214, 0.5191], ["O", 0.3208, 0.7518, 0.5169], ["O", 0.9675, 0.1668, 0.7624], ["O", 0.2629, 0.3799, 0.6795], ["Ti", 0.5872, 0.3635, 0.6213], ["O", 0.1164, 0.0917, 0.9803], ["O", 0.3193, 0.843, 0.8712], ["O", 0.9195, 0.2773, 0.622], ["O", 0.6437, 0.7471, 0.6761], ["O", 0.3664, 0.4613, 0.7571], ["O", 0.9368, 0.5544, 0.5063], ["Ti", 0.35, 0.3532, 0.5544], ["O", 0.3219, 0.4577, 0.9551], ["O", 0.0341, 0.2146, 0.5474], ["O", 0.2699, 0.4475, 0.8651], ["O", 0.1761, 0.7993, 0.5904], ["Hf", 0.4914, 0.0686, 0.6999], ["O", 0.1167, 0.1875, 0.6572], ["O", 0.5295, 0.0381, 0.5424], ["O", 0.7115, 0.6412, 0.5436], ["Ti", 0.1412, 0.1016, 0.5273], ["O", 0.9075, 0.6292, 0.7492], ["O", 0.5392, 0.8553, 0.7918], ["O", 0.7262, 0.3389, 0.6518], ["Ti", 0.1702, 0.5031, 0.6575], ["O", 0.6561, 0.2138, 0.8033], ["Ti", 0.4279, 0.8595, 0.9169], ["Ti", 0.9522, 0.9197, 0.586], ["Hf", 0.0978, 0.2575, 0.7909], ["Hf", 0.0625, 0.1598, 0.9022], ["O", 0.0866, 0.0952, 0.4719], ["Ti", 0.3146, 0.3243, 0.7324], ["Ti", 0.4101, 0.9357, 0.5309], ["O", 0.479, 0.0053, 0.9313], ["O", 0.7961, 0.9763, 0.9611], ["Ti", 0.0468, 0.1417, 0.7072], ["O", 0.9749, 0.7106, 0.6727], ["O", 0.0201, 0.4552, 0.6671], ["O", 0.7155, 0.7246, 0.7494], ["O", 0.1902, 0.2736, 0.9268], ["O", 0.2106, 0.0682, 0.8046], ["O", 0.5374, 0.4954, 0.6526], ["O", 0.2046, 0.1146, 0.5921], ["Ti", 0.8349, 0.4854, 0.9048], ["O", 0.447, 0.8952, 0.7091], ["O", 0.9858, 0.5049, 0.8865], ["Ti", 0.6917, 0.7317, 0.8685], ["O", 0.462, 0.8968, 0.4755], ["O", 0.0806, 0.4167, 0.7683], ["O", 0.9544, 0.921, 0.7827], ["O", 0.2035, 0.3408, 0.598], ["O", 0.5338, 0.7954, 0.8765], ["O", 0.3577, 0.059, 0.6541], ["O", 0.5195, 0.4117, 0.8291], ["O", 0.1177, 0.7754, 0.7409], ["Ti", 0.5685, 0.5703, 0.547], ["Ti", 0.7754, 0.6284, 0.7901], ["O", 0.8808, 0.1182, 0.6904], ["O", 0.8381, 0.0251, 0.5988], ["O", 0.5475, 0.5613, 0.4896], ["O", 0.7758, 0.9999, 0.8076], ["O", 0.7974, 0.5574, 0.6758], ["O", 0.1628, 0.0261, 0.8954], ["O", 0.1207, 0.6155, 0.8127], ["O", 0.3947, 0.6289, 0.8221], ["O", 0.4681, 0.6803, 0.7286], ["Hf", 0.3036, 0.7571, 0.7135], ["Ti", 0.3173, 0.3424, 0.9122], ["O", 0.4637, 0.2562, 0.943], ["Ti", 0.6, 0.1821, 0.5351], ["O", 0.05, 0.9784, 0.5468], ["O", 0.2717, 0.8972, 0.9538], ["O", 0.6082, 0.1111, 0.4665], ["Hf", 0.1499, 0.8529, 0.9034], ["O", 0.144, 0.6292, 0.4758], ["O", 0.6322, 0.6113, 0.9856], ["O", 0.4488, 0.1035, 0.768]]}, "structure_after_r2scan": {"lattice_angstrom": [[11.361, 0.0, 0.0], [0.0, 11.361, 0.0], [0.0, 0.0, 31.485]], "sites_fractional": [["Ge", 0.9969, 0.9951, 0.444], ["Ge", 0.2695, 0.2821, 0.4572], ["Ge", 0.009, 0.5549, 0.4569], ["Ge", 0.258, 0.73, 0.4629], ["Ge", 0.52, 0.9972, 0.4409], ["Ge", 0.7214, 0.2174, 0.4521], ["Ge", 0.4874, 0.4884, 0.4448], ["Ge", 0.7791, 0.7984, 0.4703], ["Ge", 0.1152, 0.3849, 0.4123], ["Ge", 0.371, 0.1289, 0.408], ["Ge", 0.1392, 0.8668, 0.4102], ["Ge", 0.3785, 0.6343, 0.4055], ["Ge", 0.6293, 0.3698, 0.4059], ["Ge", 0.8719, 0.127, 0.4043], ["Ge", 0.6506, 0.8625, 0.4029], ["Ge", 0.8623, 0.6516, 0.4075], ["Ge", 0.001, 0.2563, 0.363], ["Ge", 0.2499, 0.0, 0.3628], ["Ge", 0.0055, 0.7518, 0.3625], ["Ge", 0.2467, 0.5029, 0.364], ["Ge", 0.4985, 0.2496, 0.3616], ["Ge", 0.7521, 0.0022, 0.3591], ["Ge", 0.5051, 0.7548, 0.3607], ["Ge", 0.7545, 0.5039, 0.363], ["Ge", 0.125, 0.125, 0.3157], ["Ge", 0.375, 0.375, 0.3157], ["Ge", 0.125, 0.625, 0.3157], ["Ge", 0.375, 0.875, 0.3157], ["Ge", 0.625, 0.125, 0.3157], ["Ge", 0.875, 0.375, 0.3157], ["Ge", 0.625, 0.625, 0.3157], ["Ge", 0.875, 0.875, 0.3157], ["Ge", 0.0, 0.0, 0.2706], ["Ge", 0.25, 0.25, 0.2706], ["Ge", 0.0, 0.5, 0.2706], ["Ge", 0.25, 0.75, 0.2706], ["Ge", 0.5, 0.0, 0.2706], ["Ge", 0.75, 0.25, 0.2706], ["Ge", 0.5, 0.5, 0.2706], ["Ge", 0.75, 0.75, 0.2706], ["Ge", 0.125, 0.375, 0.2255], ["Ge", 0.375, 0.125, 0.2255], ["Ge", 0.125, 0.875, 0.2255], ["Ge", 0.375, 0.625, 0.2255], ["Ge", 0.625, 0.375, 0.2255], ["Ge", 0.875, 0.125, 0.2255], ["Ge", 0.625, 0.875, 0.2255], ["Ge", 0.875, 0.625, 0.2255], ["Ge", 0.0, 0.25, 0.1804], ["Ge", 0.25, 0.0, 0.1804], ["Ge", 0.0, 0.75, 0.1804], ["Ge", 0.25, 0.5, 0.1804], ["Ge", 0.5, 0.25, 0.1804], ["Ge", 0.75, 0.0, 0.1804], ["Ge", 0.5, 0.75, 0.1804], ["Ge", 0.75, 0.5, 0.1804], ["Ge", 0.125, 0.125, 0.1353], ["Ge", 0.375, 0.375, 0.1353], ["Ge", 0.125, 0.625, 0.1353], ["Ge", 0.375, 0.875, 0.1353], ["Ge", 0.625, 0.125, 0.1353], ["Ge", 0.875, 0.375, 0.1353], ["Ge", 0.625, 0.625, 0.1353], ["Ge", 0.875, 0.875, 0.1353], ["Ge", 0.0015, 0.9951, 0.0914], ["Ge", 0.2495, 0.2476, 0.0874], ["Ge", 0.0018, 0.4969, 0.0874], ["Ge", 0.2538, 0.7473, 0.0913], ["Ge", 0.4963, 0.9988, 0.0891], ["Ge", 0.7485, 0.2524, 0.0905], ["Ge", 0.5008, 0.495, 0.0909], ["Ge", 0.7546, 0.7507, 0.0896], ["Ge", 0.1209, 0.3649, 0.0395], ["Ge", 0.3692, 0.1164, 0.0403], ["Ge", 0.1258, 0.8672, 0.0473], ["Ge", 0.3724, 0.6155, 0.0472], ["Ge", 0.6208, 0.372, 0.0434], ["Ge", 0.8739, 0.1212, 0.0493], ["Ge", 0.6214, 0.8701, 0.0456], ["Ge", 0.8827, 0.6316, 0.0423], ["Ge", 0.01, 0.2073, 0.9986], ["Ge", 0.2272, 0.9943, 0.9977], ["Ge", 0.034, 0.7338, 0.996], ["Ge", 0.2371, 0.5112, 0.9994], ["Ge", 0.5098, 0.2306, 0.9973], ["Ge", 0.7246, 0.0248, 0.0074], ["Ge", 0.5227, 0.713, 0.0056], ["Ge", 0.7379, 0.5153, 0.0045], ["O", 0.648, 0.0052, 0.738], ["Hf", 0.3062, 0.6977, 0.5802], ["Ti", 0.8854, 0.9065, 0.8363], ["Ti", 0.5214, 0.6607, 0.6471], ["O", 0.8287, 0.7471, 0.83], ["O", 0.8675, 0.8767, 0.7054], ["O", 0.7481, 0.6331, 0.9038], ["Ti", 0.5597, 0.8027, 0.7331], ["Ti", 0.4946, 0.1355, 0.8989], ["O", 0.7437, 0.8963, 0.8787], ["O", 0.2955, 0.8369, 0.783], ["O", 0.4098, 0.2405, 0.6994], ["O", 0.7436, 0.4686, 0.7857], ["O", 0.5014, 0.6758, 0.5873], ["Ti", 0.6653, 0.3683, 0.8208], ["Ti", 0.0654, 0.2481, 0.5993], ["Hf", 0.231, 0.9472, 0.6176], ["O", 0.6533, 0.1362, 0.8912], ["O", 0.6313, 0.1366, 0.9865], ["Hf", 0.2934, 0.2272, 0.6427], ["O", 0.1756, 0.221, 0.732], ["O", 0.206, 0.5764, 0.6111], ["Ti", 0.4091, 0.7884, 0.8249], ["O", 0.4753, 0.284, 0.528], ["O", 0.6501, 0.2179, 0.5888], ["O", 0.0537, 0.867, 0.845], ["O", 0.894, 0.9077, 0.4729], ["O", 0.1306, 0.6158, 0.9829], ["Ti", 0.0376, 0.8529, 0.6872], ["Ti", 0.8224, 0.7009, 0.6999], ["O", 0.0217, 0.8158, 0.9489], ["Ti", 0.8664, 0.4435, 0.6429], ["O", 0.6181, 0.4438, 0.5747], ["Hf", 0.834, 0.0171, 0.7424], ["O", 0.7446, 0.3901, 0.8709], ["Ti", 0.8642, 0.6291, 0.5529], ["Ti", 0.7715, 0.0324, 0.9064], ["O", 0.9125, 0.0448, 0.8789], ["O", 0.4571, 0.7566, 0.958], ["O", 0.8101, 0.4532, 0.9602], ["O", 0.6209, 0.1163, 0.6651], ["O", 0.2887, 0.2917, 0.7967], ["O", 0.2013, 0.6024, 0.7066], ["O", 0.3715, 0.706, 0.6544], ["Hf", 0.7697, 0.1639, 0.6351], ["O", 0.8994, 0.7759, 0.5716], ["O", 0.4225, 0.3049, 0.6084], ["Ti", 0.1236, 0.5575, 0.8655], ["O", 0.3662, 0.4033, 0.4619], ["O", 0.2103, 0.866, 0.6752], ["O", 0.3759, 0.8788, 0.5859], ["O", 0.2405, 0.2654, 0.5121], ["O", 0.3719, 0.2269, 0.871], ["Ti", 0.3703, 0.4716, 0.8152], ["O", 0.1638, 0.6761, 0.8956], ["Hf", 0.0706, 0.5902, 0.7532], ["O", 0.4663, 0.0501, 0.8455], ["O", 0.0769, 0.9971, 0.7243], ["Ti", 0.345, 0.1428, 0.815], ["O", 0.3764, 0.5058, 0.552], ["O", 0.0487, 0.257, 0.8501], ["Hf", 0.1286, 0.9132, 0.7872], ["O", 0.7319, 0.2537, 0.5055], ["O", 0.882, 0.5183, 0.5938], ["O", 0.9425, 0.2205, 0.9489], ["Hf", 0.5975, 0.0452, 0.7999], ["O", 0.0358, 0.9415, 0.6361], ["O", 0.6358, 0.6417, 0.8259], ["O", 0.2865, 0.0241, 0.5184], ["O", 0.3106, 0.7472, 0.5155], ["O", 0.963, 0.1699, 0.7614], ["O", 0.2556, 0.3824, 0.6788], ["Ti", 0.5806, 0.3708, 0.6227], ["O", 0.1137, 0.0946, 0.981], ["O", 0.312, 0.8454, 0.872], ["O", 0.9154, 0.2839, 0.6215], ["O", 0.6293, 0.7536, 0.6762], ["O", 0.3594, 0.4643, 0.757], ["O", 0.9387, 0.5635, 0.5064], ["Ti", 0.346, 0.3541, 0.5543], ["O", 0.3153, 0.4604, 0.9548], ["O", 0.0303, 0.2137, 0.5469], ["O", 0.2608, 0.4497, 0.8647], ["O", 0.1729, 0.8003, 0.5907], ["Hf", 0.4866, 0.0726, 0.6999], ["O", 0.111, 0.1893, 0.6561], ["O", 0.5287, 0.0419, 0.5429], ["O", 0.7091, 0.6394, 0.5443], ["Ti", 0.1399, 0.1016, 0.5274], ["O", 0.9007, 0.6288, 0.7497], ["O", 0.5356, 0.8608, 0.7933], ["O", 0.7226, 0.3458, 0.6516], ["Ti", 0.1662, 0.51, 0.6588], ["O", 0.6486, 0.2187, 0.8027], ["Ti", 0.4205, 0.8607, 0.9179], ["Ti", 0.9474, 0.9253, 0.5862], ["Hf", 0.0928, 0.2604, 0.7906], ["Hf", 0.0537, 0.1641, 0.9019], ["O", 0.0874, 0.0958, 0.4718], ["Ti", 0.3081, 0.3285, 0.732], ["Ti", 0.411, 0.9403, 0.5315], ["O", 0.4738, 0.0064, 0.9313], ["O", 0.791, 0.9793, 0.9598], ["Ti", 0.0417, 0.1443, 0.7067], ["O", 0.9785, 0.7101, 0.6758], ["O", 0.015, 0.4619, 0.668], ["O", 0.71, 0.7264, 0.7486], ["O", 0.1823, 0.2773, 0.926], ["O", 0.2017, 0.0747, 0.8038], ["O", 0.5318, 0.5009, 0.6526], ["O", 0.2018, 0.1156, 0.5916], ["Ti", 0.8262, 0.4916, 0.9044], ["O", 0.4401, 0.8992, 0.7098], ["O", 0.976, 0.5101, 0.8849], ["Ti", 0.6833, 0.7361, 0.8679], ["O", 0.4629, 0.8942, 0.4768], ["O", 0.0786, 0.4204, 0.7672], ["O", 0.9476, 0.9244, 0.7822], ["O", 0.2002, 0.3409, 0.5964], ["O", 0.5255, 0.7985, 0.8766], ["O", 0.3535, 0.061, 0.6539], ["O", 0.5095, 0.4147, 0.8294], ["O", 0.1153, 0.7798, 0.7418], ["Ti", 0.5643, 0.5701, 0.5464], ["Ti", 0.7645, 0.6304, 0.7901], ["O", 0.8749, 0.1208, 0.6898], ["O", 0.8355, 0.0325, 0.5985], ["O", 0.5472, 0.5593, 0.489], ["O", 0.7702, 0.0049, 0.8068], ["O", 0.7915, 0.568, 0.6728], ["O", 0.1523, 0.0296, 0.8951], ["O", 0.1148, 0.6196, 0.8123], ["O", 0.3846, 0.6327, 0.8231], ["O", 0.458, 0.6887, 0.7355], ["Hf", 0.3004, 0.763, 0.715], ["Ti", 0.31, 0.346, 0.9122], ["O", 0.4559, 0.2555, 0.9437], ["Ti", 0.5986, 0.1874, 0.5355], ["O", 0.049, 0.9785, 0.547], ["O", 0.2652, 0.9008, 0.9537], ["O", 0.6097, 0.1084, 0.466], ["Hf", 0.1431, 0.8564, 0.9039], ["O", 0.1436, 0.624, 0.4685], ["O", 0.6282, 0.6134, 0.9853], ["O", 0.4427, 0.1079, 0.7679]]}, "definitions": "The barrier for holes is the channel's valence edge less the insulator's, and that for electrons is the insulator's conduction edge less the channel's. By our own rule, the glass's valence edge passes over one filled level for every 20 anions, which in oxides usually puts it 0.2 to 0.7 eV under the highest, and with nitrogen can put it further. Its conduction edge passes over up to as many empty levels that are spread over fewer than ten atoms.", "run_times": ["r²SCAN and HSE06 on the channel's crystal in our DFT code (8 atoms): 44 s on 16 vCPUs (Intel Xeon).", "melt, quench and vibrations of the glass with PET-MAD, 6 runs (102 atoms): 1,561 to 2,541 s each on 4 vCPUs (AMD EPYC).", "r²SCAN relaxation of the glass in our DFT code, 6 runs (102 atoms): 176 to 588 s each on 16 vCPUs (AMD EPYC).", "levels of the glass in our DFT code, once with HSE06 and twice with dielectric-dependent PBE0, 6 runs (102 atoms): 340 to 670 s each on 16 vCPUs (AMD EPYC).", "melt and quench of the insulator on the channel with PET-MAD, 10 runs (233 atoms): 431 to 1,116 s each on 16 vCPUs (AMD EPYC, Intel Xeon).", "r²SCAN relaxation of the stack in our DFT code, 10 runs (233 atoms): 306 to 516 s each on 16 vCPUs (AMD EPYC, Intel Xeon)."]}